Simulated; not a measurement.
{"series": "A metal's adatom takes a ligand from the terrace and desorbs (the element that it takes: Br; the atoms of that element that it already has: 1; its other ligands, which are O atoms: 0; the atoms of that element on the cell's terrace: 4)", "what_changes": "the metal and its face", "about": "These values are gathered from the members' own records, and the series may have further members that aren't given here. A pair of members is compared in the methods that have both. The methods disagree on it if two put it in opposite orders, each by more than any stated margin, and it's otherwise too close to tell if one is within that margin. Signs are counted likewise. A percentage is null where the mean size is within the margin. Agreement between methods doesn't show that they're right.", "quantities": [{"quantity": "the barrier to the ligand's uptake, from the lowest earlier minimum, in eV", "methods_and_checks": [{"for": ["Ag on Ag(111)", "Al on Al(111)", "Al on NiAl(110)", "Al on RuAl(110)", "Au on Au(111)", "Cu on Cu(100)", "Cu on Cu(111)", "Ir on Ir(111)", "Mo on Mo(110)", "Nb on Nb(110)", "Ni on NiAl(110)", "Pt on Pt(111)", "Re on Re(0001)", "Ru on Ru(0001)", "Ru on RuAl(110)", "Ta on Ta(110)", "W on W(110)"], "about": "Plane-wave PAW DFT on slabs in the DFT code, with no zero-point terms. A learned potential proposed the structures, r²SCAN+rVV10 converged them, and any other method is a single point on those. This sort of step hasn't been checked against measurements. In a related check of 14 measured bonds of H, O, Cl and I atoms to metals, r²SCAN+rVV10 overbound by a mean 12% (28% in the four with a halogen), where RPBE erred by 5%. RPBE has no dispersion term, so can put a state that dispersion binds, as it does a large adsorbed molecule, far too high. The methods' agreement is therefore also counted without it. Each member's path starts from just one arrangement. So a difference of several tenths of an eV, or as much as a barrier itself, may only reflect the side from which the ligand comes, or a missed path."}, {"for": ["Co on Co(0001)", "Ni on Ni(111)", "Pd on Pd(111)", "Rh on Rh(111)", "Ti on Ti(0001)"], "about": "Plane-wave PAW DFT on slabs in the DFT code, with no zero-point terms. A learned potential proposed the structures, r²SCAN+rVV10 converged them, and any other method is a single point on those. This sort of step hasn't been checked against measurements. In a related check of 14 measured bonds of H, O, Cl and I atoms to metals, r²SCAN+rVV10 overbound by a mean 12% (28% in the four with a halogen), where RPBE erred by 5%. The methods' agreement is therefore also counted without them. Each member's path starts from just one arrangement. So a difference of several tenths of an eV, or as much as a barrier itself, may only reflect the side from which the ligand comes, or a missed path."}], "members": [{"member": "Ag on Ag(111)", "note": "Its own record lists a doubt. Its path ends 0.27 eV above the lowest adsorbed product found.", "r²SCAN+rVV10": 0.03, "rev-vdW-DF2": 0.03, "RPBE": 0.03}, {"member": "Al on Al(111)", "note": "Its own record lists a doubt. It counts from a form of the surface 0.10 eV below the prepared one. The barrier's saddle is that of the approach across the terrace, with the new bond's atoms still 3.8 Å apart.", "r²SCAN+rVV10": 0.02, "rev-vdW-DF2": 0.02, "RPBE": 0.03}, {"member": "Al on NiAl(110)", "note": "Its own record lists a doubt.", "r²SCAN+rVV10": 0.03, "rev-vdW-DF2": 0.01, "RPBE": -0.02}, {"member": "Al on RuAl(110)", "note": "Another ligand's bond also changes on the way, so the path isn't that of this uptake alone."}, {"member": "Au on Au(111)", "note": "Its own record lists a doubt.", "r²SCAN+rVV10": 0.03, "rev-vdW-DF2": 0.02, "RPBE": 0.02}, {"member": "Co on Co(0001)", "note": "Its own record lists a doubt. Its path ends 0.18 eV above the lowest adsorbed product found. ", "r²SCAN+rVV10": 0.11, "rev-vdW-DF2": 0.11, "RPBE": 0.13}, {"member": "Cu on Cu(100)", "note": "Its own record lists a doubt. It counts from a form of the surface 0.12 eV below the prepared one. The barrier's saddle is that of the approach across the terrace, with the new bond's atoms still 4.2 Å apart.", "r²SCAN+rVV10": 0.37, "rev-vdW-DF2": 0.31, "RPBE": 0.3}, {"member": "Cu on Cu(111)", "note": "Its own record lists a doubt. The barrier's saddle is that of the approach across the terrace, with the new bond's atoms still 3.4 Å apart. Its path ends 0.17 eV above the lowest adsorbed product found.", "r²SCAN+rVV10": 0.1, "rev-vdW-DF2": 0.09, "RPBE": 0.09}, {"member": "Ir on Ir(111)", "note": "Its own record lists a doubt. The barrier's saddle is that of the approach across the terrace, with the new bond's atoms still 3.8 Å apart.", "r²SCAN+rVV10": 0.1, "rev-vdW-DF2": 0.08, "RPBE": 0.05}, {"member": "Mo on Mo(110)", "note": "Its own record lists a doubt.", "r²SCAN+rVV10": 0.3, "rev-vdW-DF2": 0.22, "RPBE": 0.1}, {"member": "Nb on Nb(110)", "note": "Its own record lists a doubt. It counts from a form of the surface 0.16 eV below the prepared one. One of its adsorbed product's ligands still sits in a hollow of the terrace.", "r²SCAN+rVV10": 0.26, "rev-vdW-DF2": 0.22, "RPBE": 0.18}, {"member": "Ni on Ni(111)", "note": "Its own record lists a doubt.", "r²SCAN+rVV10": 0.1, "rev-vdW-DF2": 0.03, "RPBE": 0.0}, {"member": "Ni on NiAl(110)", "note": "Its own record lists a doubt. The barrier's saddle is that of the approach across the terrace, with the new bond's atoms still 5.1 Å apart. Its path ends 0.18 eV above the lowest adsorbed product found. The new bond forms over another saddle than the barrier's, which r²SCAN+rVV10 puts at +0.09 eV from the surface before the step.", "r²SCAN+rVV10": 0.09, "rev-vdW-DF2": 0.03, "RPBE": -0.02}, {"member": "Pd on Pd(111)", "note": "Its own record lists a doubt. The barrier's saddle is that of the approach across the terrace, with the new bond's atoms still 3.7 Å apart.", "r²SCAN+rVV10": 0.04, "rev-vdW-DF2": 0.03, "RPBE": 0.01}, {"member": "Pt on Pt(111)", "note": "Its own record lists a doubt. Its saddle is very loose, or another motion's. The barrier's saddle is that of the approach across the terrace, with the new bond's atoms still 4.3 Å apart. Its path ends 0.22 eV above the lowest adsorbed product found. The new bond forms over another saddle than the barrier's, which r²SCAN+rVV10 puts at +0.06 eV from the surface before the step.", "r²SCAN+rVV10": 0.07, "rev-vdW-DF2": 0.05, "RPBE": 0.13}, {"member": "Re on Re(0001)", "note": "Its own record lists a doubt. The barrier counts from before a move of 2.6 Å to the path's start, whose own saddle wasn't located. Its path ends 0.50 eV above the lowest adsorbed product found. ", "r²SCAN+rVV10": 0.46, "rev-vdW-DF2": 0.4, "RPBE": 0.39}, {"member": "Rh on Rh(111)", "note": "Its own record lists a doubt. Its saddle is very loose, or another motion's. The barrier's saddle is that of the approach across the terrace, with the new bond's atoms still 4.2 Å apart. Its path ends 0.26 eV above the lowest adsorbed product found.", "r²SCAN+rVV10": 0.11, "rev-vdW-DF2": 0.12, "RPBE": 0.13}, {"member": "Ru on Ru(0001)", "note": "Its own record lists a doubt. Its saddle is very loose, or another motion's. Its path ends 0.19 eV above the lowest adsorbed product found. The new bond forms over another saddle than the barrier's, which r²SCAN+rVV10 puts at +0.31 eV from the surface before the step.", "r²SCAN+rVV10": 0.38, "RPBE": 0.74}, {"member": "Ru on RuAl(110)", "note": "Its own record lists a doubt. It counts from a form of the surface 0.10 eV below the prepared one.", "r²SCAN+rVV10": 0.71, "rev-vdW-DF2": 0.61, "RPBE": 0.58}, {"member": "Ta on Ta(110)", "note": "Its own record lists a doubt. The barrier's saddle is that of the approach across the terrace, with the new bond's atoms still 4.1 Å apart. Its path ends 0.28 eV above the lowest adsorbed product found.", "r²SCAN+rVV10": 0.58, "rev-vdW-DF2": 0.49, "RPBE": 0.49}, {"member": "Ti on Ti(0001)", "note": "Its own record lists a doubt. It counts from a form of the surface 0.19 eV below the prepared one. One of its adsorbed product's ligands still sits in a hollow of the terrace.", "r²SCAN+rVV10": 0.11, "rev-vdW-DF2": 0.06, "RPBE": 0.06}, {"member": "W on W(110)", "note": "Its own record lists a doubt.", "r²SCAN+rVV10": 0.5, "rev-vdW-DF2": 0.35, "RPBE": 0.58}]}, {"quantity": "the reaction energy of the ligand's uptake, to the lowest adsorbed product found, in eV", "methods_and_checks": [{"for": ["Ag on Ag(111)", "Al on Al(111)", "Al on NiAl(110)", "Al on RuAl(110)", "Au on Au(111)", "Cu on Cu(100)", "Cu on Cu(111)", "Ir on Ir(111)", "Mo on Mo(110)", "Nb on Nb(110)", "Ni on NiAl(110)", "Pt on Pt(111)", "Re on Re(0001)", "Ru on Ru(0001)", "Ru on RuAl(110)", "Ta on Ta(110)", "W on W(110)"], "about": "Plane-wave PAW DFT on slabs in the DFT code, with no zero-point terms. A learned potential proposed the structures, r²SCAN+rVV10 converged them, and any other method is a single point on those. This sort of step hasn't been checked against measurements. In a related check of 14 measured bonds of H, O, Cl and I atoms to metals, r²SCAN+rVV10 overbound by a mean 12% (28% in the four with a halogen), where RPBE erred by 5%. RPBE has no dispersion term, so can put a state that dispersion binds, as it does a large adsorbed molecule, far too high. The methods' agreement is therefore also counted without it."}, {"for": ["Co on Co(0001)", "Ni on Ni(111)", "Pd on Pd(111)", "Rh on Rh(111)", "Ti on Ti(0001)"], "about": "Plane-wave PAW DFT on slabs in the DFT code, with no zero-point terms. A learned potential proposed the structures, r²SCAN+rVV10 converged them, and any other method is a single point on those. This sort of step hasn't been checked against measurements. In a related check of 14 measured bonds of H, O, Cl and I atoms to metals, r²SCAN+rVV10 overbound by a mean 12% (28% in the four with a halogen), where RPBE erred by 5%. The methods' agreement is therefore also counted without them."}], "members": [{"member": "Ag on Ag(111)", "note": "Its own record lists a doubt.", "r²SCAN+rVV10": -0.32, "rev-vdW-DF2": -0.34, "RPBE": -0.42}, {"member": "Al on Al(111)", "note": "Its own record lists a doubt. It counts from a form of the surface 0.10 eV below the prepared one.", "r²SCAN+rVV10": -0.35, "rev-vdW-DF2": -0.31, "RPBE": -0.28}, {"member": "Al on NiAl(110)", "note": "Its own record lists a doubt.", "r²SCAN+rVV10": -0.34, "rev-vdW-DF2": -0.32, "RPBE": -0.34}, {"member": "Al on RuAl(110)", "note": "Its own record lists a doubt.", "r²SCAN+rVV10": 0.45, "rev-vdW-DF2": 0.33, "RPBE": 0.22}, {"member": "Au on Au(111)", "note": "Its own record lists a doubt.", "r²SCAN+rVV10": -0.5, "rev-vdW-DF2": -0.5}, {"member": "Co on Co(0001)", "note": "Its own record lists a doubt.", "r²SCAN+rVV10": -0.07, "rev-vdW-DF2": -0.2, "RPBE": 0.03}, {"member": "Cu on Cu(100)", "note": "Its own record lists a doubt. It counts from a form of the surface 0.12 eV below the prepared one.", "r²SCAN+rVV10": 0.05, "rev-vdW-DF2": 0.02, "RPBE": -0.02}, {"member": "Cu on Cu(111)", "note": "Its own record lists a doubt.", "r²SCAN+rVV10": -0.53, "rev-vdW-DF2": -0.52, "RPBE": -0.58}, {"member": "Ir on Ir(111)", "note": "Its own record lists a doubt.", "r²SCAN+rVV10": -0.04, "rev-vdW-DF2": -0.06, "RPBE": -0.09}, {"member": "Mo on Mo(110)", "note": "Its own record lists a doubt.", "r²SCAN+rVV10": 0.04, "rev-vdW-DF2": -0.05, "RPBE": -0.22}, {"member": "Nb on Nb(110)", "note": "Its own record lists a doubt. It counts from a form of the surface 0.16 eV below the prepared one. One of its adsorbed product's ligands still sits in a hollow of the terrace.", "r²SCAN+rVV10": -0.03, "rev-vdW-DF2": -0.03, "RPBE": -0.04}, {"member": "Ni on Ni(111)", "note": "Its own record lists a doubt.", "r²SCAN+rVV10": -0.43, "rev-vdW-DF2": -0.55, "RPBE": -0.6}, {"member": "Ni on NiAl(110)", "note": "Its own record lists a doubt.", "r²SCAN+rVV10": -0.24, "rev-vdW-DF2": -0.15, "RPBE": -0.14}, {"member": "Pd on Pd(111)", "note": "Its own record lists a doubt.", "r²SCAN+rVV10": -0.53, "RPBE": -0.45}, {"member": "Pt on Pt(111)", "note": "Its own record lists a doubt.", "r²SCAN+rVV10": -0.55, "rev-vdW-DF2": -0.52, "RPBE": -0.44}, {"member": "Re on Re(0001)", "note": "Its own record lists a doubt.", "r²SCAN+rVV10": -0.08, "rev-vdW-DF2": -0.09, "RPBE": 0.07}, {"member": "Rh on Rh(111)", "note": "Its own record lists a doubt.", "r²SCAN+rVV10": -0.48, "rev-vdW-DF2": -0.47, "RPBE": -0.5}, {"member": "Ru on Ru(0001)", "note": "Its own record lists a doubt.", "r²SCAN+rVV10": -0.15, "rev-vdW-DF2": -0.1, "RPBE": 0.12}, {"member": "Ru on RuAl(110)", "note": "Its own record lists a doubt. It counts from a form of the surface 0.10 eV below the prepared one.", "r²SCAN+rVV10": 0.14, "rev-vdW-DF2": 0.01, "RPBE": 0.11}, {"member": "Ta on Ta(110)", "note": "Its own record lists a doubt.", "r²SCAN+rVV10": 0.12, "rev-vdW-DF2": 0.0, "RPBE": -0.36}, {"member": "Ti on Ti(0001)", "note": "Its own record lists a doubt. It counts from a form of the surface 0.19 eV below the prepared one. One of its adsorbed product's ligands still sits in a hollow of the terrace.", "r²SCAN+rVV10": 0.02, "rev-vdW-DF2": -0.14, "RPBE": -0.1}, {"member": "W on W(110)", "note": "Its own record lists a doubt.", "r²SCAN+rVV10": -0.07, "rev-vdW-DF2": -0.16, "RPBE": -0.01}]}, {"quantity": "the desorption energy of the lowest adsorbed product found, in eV", "methods_and_checks": [{"for": ["Ag on Ag(111)", "Al on Al(111)", "Al on NiAl(110)", "Al on RuAl(110)", "Au on Au(111)", "Cu on Cu(100)", "Cu on Cu(111)", "Ir on Ir(111)", "Mo on Mo(110)", "Nb on Nb(110)", "Ni on NiAl(110)", "Pt on Pt(111)", "Re on Re(0001)", "Ru on Ru(0001)", "Ru on RuAl(110)", "Ta on Ta(110)", "W on W(110)"], "about": "Plane-wave PAW DFT on slabs in the DFT code, with no zero-point terms. A learned potential proposed the structures, r²SCAN+rVV10 converged them, and any other method is a single point on those. This sort of step hasn't been checked against measurements. In a related check of 14 measured bonds of H, O, Cl and I atoms to metals, r²SCAN+rVV10 overbound by a mean 12% (28% in the four with a halogen), where RPBE erred by 5%. RPBE has no dispersion term, so can put a state that dispersion binds, as it does a large adsorbed molecule, far too high. The methods' agreement is therefore also counted without it."}, {"for": ["Co on Co(0001)", "Ni on Ni(111)", "Pd on Pd(111)", "Rh on Rh(111)", "Ti on Ti(0001)"], "about": "Plane-wave PAW DFT on slabs in the DFT code, with no zero-point terms. A learned potential proposed the structures, r²SCAN+rVV10 converged them, and any other method is a single point on those. This sort of step hasn't been checked against measurements. In a related check of 14 measured bonds of H, O, Cl and I atoms to metals, r²SCAN+rVV10 overbound by a mean 12% (28% in the four with a halogen), where RPBE erred by 5%. The methods' agreement is therefore also counted without them."}], "members": [{"member": "Ag on Ag(111)", "note": "Its own record lists a doubt.", "r²SCAN+rVV10": 3.93, "rev-vdW-DF2": 3.23, "RPBE": 1.87}, {"member": "Al on Al(111)", "note": "Its own record lists a doubt.", "r²SCAN+rVV10": 2.33, "rev-vdW-DF2": 2.27, "RPBE": 1.48}, {"member": "Al on NiAl(110)", "note": "Its own record lists a doubt.", "r²SCAN+rVV10": 3.5, "rev-vdW-DF2": 3.19, "RPBE": 2.26}, {"member": "Al on RuAl(110)", "note": "Its own record lists a doubt.", "r²SCAN+rVV10": 3.94, "rev-vdW-DF2": 3.61, "RPBE": 2.65}, {"member": "Au on Au(111)", "note": "Its own record lists a doubt.", "r²SCAN+rVV10": 3.03, "rev-vdW-DF2": 2.5, "RPBE": 1.03}, {"member": "Co on Co(0001)", "note": "Its own record lists a doubt.", "r²SCAN+rVV10": 3.18, "rev-vdW-DF2": 3.35, "RPBE": 1.69}, {"member": "Cu on Cu(100)", "note": "Its own record lists a doubt.", "r²SCAN+rVV10": 3.89, "rev-vdW-DF2": 3.29, "RPBE": 1.92}, {"member": "Cu on Cu(111)", "note": "Its own record lists a doubt.", "r²SCAN+rVV10": 3.58, "rev-vdW-DF2": 3.05, "RPBE": 1.66}, {"member": "Ir on Ir(111)", "note": "Its own record lists a doubt.", "r²SCAN+rVV10": 4.74, "rev-vdW-DF2": 4.72, "RPBE": 3.14}, {"member": "Mo on Mo(110)", "note": "Its own record lists a doubt.", "r²SCAN+rVV10": 5.92, "rev-vdW-DF2": 6.28, "RPBE": 4.6}, {"member": "Nb on Nb(110)", "note": "Its own record lists a doubt. One of its adsorbed product's ligands still sits in a hollow of the terrace.", "r²SCAN+rVV10": 5.58, "rev-vdW-DF2": 5.57, "RPBE": 3.87}, {"member": "Ni on Ni(111)", "note": "Its own record lists a doubt.", "r²SCAN+rVV10": 3.19, "rev-vdW-DF2": 3.11, "RPBE": 1.45}, {"member": "Ni on NiAl(110)", "note": "Its own record lists a doubt.", "r²SCAN+rVV10": 3.05, "rev-vdW-DF2": 3.27, "RPBE": 1.8}, {"member": "Pd on Pd(111)", "note": "Its own record lists a doubt.", "r²SCAN+rVV10": 4.24, "rev-vdW-DF2": 3.72, "RPBE": 2.09}, {"member": "Pt on Pt(111)", "note": "Its own record lists a doubt.", "r²SCAN+rVV10": 3.84, "rev-vdW-DF2": 3.43, "RPBE": 1.71}, {"member": "Re on Re(0001)", "note": "Its own record lists a doubt.", "r²SCAN+rVV10": 6.14, "rev-vdW-DF2": 6.45, "RPBE": 4.54}, {"member": "Rh on Rh(111)", "note": "Its own record lists a doubt.", "r²SCAN+rVV10": 4.81, "rev-vdW-DF2": 4.67, "RPBE": 2.8}, {"member": "Ru on Ru(0001)", "note": "Its own record lists a doubt.", "r²SCAN+rVV10": 5.31, "rev-vdW-DF2": 5.52, "RPBE": 3.53}, {"member": "Ru on RuAl(110)", "note": "Its own record lists a doubt.", "r²SCAN+rVV10": 4.79, "rev-vdW-DF2": 5.13, "RPBE": 3.34}, {"member": "Ta on Ta(110)", "note": "Its own record lists a doubt.", "r²SCAN+rVV10": 5.78, "rev-vdW-DF2": 5.79, "RPBE": 4.44}, {"member": "Ti on Ti(0001)", "note": "Its own record lists a doubt. One of its adsorbed product's ligands still sits in a hollow of the terrace.", "r²SCAN+rVV10": 4.92, "rev-vdW-DF2": 5.41, "RPBE": 3.85}, {"member": "W on W(110)", "note": "Its own record lists a doubt.", "r²SCAN+rVV10": 7.11, "rev-vdW-DF2": 7.25, "RPBE": 5.57}], "agreement": {"margin": 0.03, "all methods but RPBE": {"on_each_member's_sign": {"agree": 22, "disagree": 0}, "on_each_pair's_order": {"agree": 212, "disagree": 14, "too_close_to_tell": 5}}, "all methods": {"on_each_member's_sign": {"agree": 22, "disagree": 0}, "on_each_pair's_order": {"agree": 199, "disagree": 24, "too_close_to_tell": 8}}, "rev-vdW-DF2 against r²SCAN+rVV10": {"on_each_member's_sign": {"agree": 22, "disagree": 0}, "on_each_pair's_order": {"agree": 212, "disagree": 14, "too_close_to_tell": 5}, "mean_difference": -0.0905, "mean_absolute_difference_as_percent_of_the_mean_size": 6.7, "mean_absolute_difference_in_changes_between_members_as_percent_of_their_mean_size": 29.5}, "RPBE against r²SCAN+rVV10": {"on_each_member's_sign": {"agree": 22, "disagree": 0}, "on_each_pair's_order": {"agree": 208, "disagree": 15, "too_close_to_tell": 8}, "mean_difference": -1.61, "mean_absolute_difference_as_percent_of_the_mean_size": 36.7, "mean_absolute_difference_in_changes_between_members_as_percent_of_their_mean_size": 30.4}}}, {"quantity": "the reaction energy, to the product in the gas, in eV", "methods_and_checks": [{"for": ["Ag on Ag(111)", "Al on Al(111)", "Al on NiAl(110)", "Al on RuAl(110)", "Au on Au(111)", "Cu on Cu(100)", "Cu on Cu(111)", "Ir on Ir(111)", "Mo on Mo(110)", "Nb on Nb(110)", "Ni on NiAl(110)", "Pt on Pt(111)", "Re on Re(0001)", "Ru on Ru(0001)", "Ru on RuAl(110)", "Ta on Ta(110)", "W on W(110)"], "about": "Plane-wave PAW DFT on slabs in the DFT code, with no zero-point terms. A learned potential proposed the structures, r²SCAN+rVV10 converged them, and any other method is a single point on those. This sort of step hasn't been checked against measurements. In a related check of 14 measured bonds of H, O, Cl and I atoms to metals, r²SCAN+rVV10 overbound by a mean 12% (28% in the four with a halogen), where RPBE erred by 5%. RPBE has no dispersion term, so can put a state that dispersion binds, as it does a large adsorbed molecule, far too high. The methods' agreement is therefore also counted without it."}, {"for": ["Co on Co(0001)", "Ni on Ni(111)", "Pd on Pd(111)", "Rh on Rh(111)", "Ti on Ti(0001)"], "about": "Plane-wave PAW DFT on slabs in the DFT code, with no zero-point terms. A learned potential proposed the structures, r²SCAN+rVV10 converged them, and any other method is a single point on those. This sort of step hasn't been checked against measurements. In a related check of 14 measured bonds of H, O, Cl and I atoms to metals, r²SCAN+rVV10 overbound by a mean 12% (28% in the four with a halogen), where RPBE erred by 5%. The methods' agreement is therefore also counted without them."}], "members": [{"member": "Ag on Ag(111)", "note": "Its own record lists a doubt.", "r²SCAN+rVV10": 3.61, "rev-vdW-DF2": 2.89, "RPBE": 1.45}, {"member": "Al on Al(111)", "note": "Its own record lists a doubt. It counts from a form of the surface 0.10 eV below the prepared one.", "r²SCAN+rVV10": 1.98, "rev-vdW-DF2": 1.96, "RPBE": 1.2}, {"member": "Al on NiAl(110)", "note": "Its own record lists a doubt.", "r²SCAN+rVV10": 3.16, "rev-vdW-DF2": 2.87, "RPBE": 1.92}, {"member": "Al on RuAl(110)", "note": "Its own record lists a doubt.", "r²SCAN+rVV10": 4.39, "rev-vdW-DF2": 3.94, "RPBE": 2.87}, {"member": "Au on Au(111)", "note": "Its own record lists a doubt.", "r²SCAN+rVV10": 2.53, "rev-vdW-DF2": 1.99, "RPBE": 0.4}, {"member": "Co on Co(0001)", "note": "Its own record lists a doubt.", "r²SCAN+rVV10": 3.11, "rev-vdW-DF2": 3.14, "RPBE": 1.72}, {"member": "Cu on Cu(100)", "note": "Its own record lists a doubt. It counts from a form of the surface 0.12 eV below the prepared one.", "r²SCAN+rVV10": 3.94, "rev-vdW-DF2": 3.31, "RPBE": 1.9}, {"member": "Cu on Cu(111)", "note": "Its own record lists a doubt.", "r²SCAN+rVV10": 3.05, "rev-vdW-DF2": 2.53, "RPBE": 1.08}, {"member": "Ir on Ir(111)", "note": "Its own record lists a doubt.", "r²SCAN+rVV10": 4.69, "rev-vdW-DF2": 4.66, "RPBE": 3.05}, {"member": "Mo on Mo(110)", "note": "Its own record lists a doubt.", "r²SCAN+rVV10": 5.95, "rev-vdW-DF2": 6.23, "RPBE": 4.38}, {"member": "Nb on Nb(110)", "note": "Its own record lists a doubt. It counts from a form of the surface 0.16 eV below the prepared one. One of its adsorbed product's ligands still sits in a hollow of the terrace.", "r²SCAN+rVV10": 5.55, "rev-vdW-DF2": 5.53, "RPBE": 3.82}, {"member": "Ni on Ni(111)", "note": "Its own record lists a doubt.", "r²SCAN+rVV10": 2.77, "rev-vdW-DF2": 2.57, "RPBE": 0.85}, {"member": "Ni on NiAl(110)", "note": "Its own record lists a doubt.", "r²SCAN+rVV10": 2.81, "rev-vdW-DF2": 3.11, "RPBE": 1.66}, {"member": "Pd on Pd(111)", "note": "Its own record lists a doubt.", "r²SCAN+rVV10": 3.71, "rev-vdW-DF2": 3.31, "RPBE": 1.63}, {"member": "Pt on Pt(111)", "note": "Its own record lists a doubt.", "r²SCAN+rVV10": 3.29, "rev-vdW-DF2": 2.92, "RPBE": 1.27}, {"member": "Re on Re(0001)", "note": "Its own record lists a doubt.", "r²SCAN+rVV10": 6.06, "rev-vdW-DF2": 6.36, "RPBE": 4.61}, {"member": "Rh on Rh(111)", "note": "Its own record lists a doubt.", "r²SCAN+rVV10": 4.33, "rev-vdW-DF2": 4.2, "RPBE": 2.3}, {"member": "Ru on Ru(0001)", "note": "Its own record lists a doubt.", "r²SCAN+rVV10": 5.16, "rev-vdW-DF2": 5.41, "RPBE": 3.64}, {"member": "Ru on RuAl(110)", "note": "Its own record lists a doubt. It counts from a form of the surface 0.10 eV below the prepared one.", "r²SCAN+rVV10": 4.92, "rev-vdW-DF2": 5.13, "RPBE": 3.45}, {"member": "Ta on Ta(110)", "note": "Its own record lists a doubt.", "r²SCAN+rVV10": 5.9, "rev-vdW-DF2": 5.79, "RPBE": 4.08}, {"member": "Ti on Ti(0001)", "note": "Its own record lists a doubt. It counts from a form of the surface 0.19 eV below the prepared one. One of its adsorbed product's ligands still sits in a hollow of the terrace.", "r²SCAN+rVV10": 4.93, "rev-vdW-DF2": 5.27, "RPBE": 3.75}, {"member": "W on W(110)", "note": "Its own record lists a doubt.", "r²SCAN+rVV10": 7.04, "rev-vdW-DF2": 7.09, "RPBE": 5.56}], "agreement": {"margin": 0.03, "all methods but RPBE": {"on_each_member's_sign": {"agree": 22, "disagree": 0}, "on_each_pair's_order": {"agree": 216, "disagree": 9, "too_close_to_tell": 6}}, "all methods": {"on_each_member's_sign": {"agree": 22, "disagree": 0}, "on_each_pair's_order": {"agree": 208, "disagree": 17, "too_close_to_tell": 6}}, "rev-vdW-DF2 against r²SCAN+rVV10": {"on_each_member's_sign": {"agree": 22, "disagree": 0}, "on_each_pair's_order": {"agree": 216, "disagree": 9, "too_close_to_tell": 6}, "mean_difference": -0.121, "mean_absolute_difference_as_percent_of_the_mean_size": 6.7, "mean_absolute_difference_in_changes_between_members_as_percent_of_their_mean_size": 24.5}, "RPBE against r²SCAN+rVV10": {"on_each_member's_sign": {"agree": 22, "disagree": 0}, "on_each_pair's_order": {"agree": 215, "disagree": 13, "too_close_to_tell": 3}, "mean_difference": -1.65, "mean_absolute_difference_as_percent_of_the_mean_size": 39.1, "mean_absolute_difference_in_changes_between_members_as_percent_of_their_mean_size": 27.3}}}]}